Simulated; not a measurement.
{"formula": "La2Rh4IrSb3", "space_group": "P-4m2", "property": "magnetic moments under pressure", "method": {"name": "r²SCAN, from cells of slightly less and more volume with the shape and atoms relaxed, at 0 K", "program": "dft", "known_error": "In our tests of r²SCAN on three strongly magnetic metals, the net moment's fall with pressure was within 12% of the measured one in two of them, but three times too small in YFe₂, and in 29 crystals whose d ln m/d ln V was 1 or more, another meta-GGA found no magnetic order in half, and typically differed by a factor of two in the rest."}, "notes": ["The values leave out spin–orbit coupling.", "The remaining notes are on the crystal's structure and ground state.", "The magnetic orders were compared without spin–orbit coupling, which is strong on Rh, and can change which is lowest."], "caution": "The crystal's structure or ground state is in some doubt; see the notes after the results.", "values": {"log_moment_slope_with_log_volume": 4.32, "hydrostatic_bulk_modulus_GPa": 132}, "structure": {"cell": {"a": 4.473, "c": 10.514}, "sites": [["La", "2g", 0, 0.5, 0.2542], ["Rh", "1a", 0, 0, 0], ["Rh", "1b", 0.5, 0.5, 0], ["Rh", "2g", 0, 0.5, 0.6212], ["Ir", "1c", 0.5, 0.5, 0.5], ["Sb", "1d", 0, 0, 0.5], ["Sb", "2g", 0, 0.5, 0.8674]], "relaxed_in": "r²SCAN", "starting_structure": "a calculated one from the Alexandria database"}, "ground_state": {"method": "r²SCAN", "program": "dft", "energy_above_hull_meV_per_atom": 71, "magnetic_order": "ferromagnetic", "kind_of_order_is_decided_in_this_method": false}, "notes_on_the_results": {"notes": ["With 2% less and more volume (steps of 0.02 in ln V), and the shape and atoms relaxed, in the same magnetic order, the pressure changes by +2.76 and −2.52 GPa, which is a bulk modulus of 132 GPa. Each 1% of volume changes a by 0.43% and c by 0.13%.", "The integral of the spin density's size, which is 0.09 μB per atom, changes by −9.38% when squeezed and by +7.89% when stretched, so d ln m/d ln V is 4.32. The net moment changes by −0.074 and +0.072 μB per formula unit.", "The remaining notes are on the crystal's structure and ground state.", "The magnetic order is undecided, since the lowest states are too close to rank with confidence. DFT often gives a metal weak moments that the real one lacks, so this one's may not be real."]}, "run_times": {"this_property": ["r²SCAN relaxation in a fixed cell, 7 runs (10 atoms, 432 k-points, spin-polarised): from 50 s (3 steps) to 3.0 min (4 steps) on 16 vCPUs (Intel Xeon), summing to 10 min."]}}